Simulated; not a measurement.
{"film": "amorphous In–Ga oxide (In:Ga = 3:1)", "defect": "one H in an oxygen vacancy", "series": "Single H atoms in oxygen vacancies in amorphous In–Ga oxide (In:Ga = 3:1), from site to site", "method": "Plane-wave PAW DFT in our DFT code, at the one k-point (¼, ¼, ¼) and at the film's own fixed lattice. r²SCAN found the structures, with the middle of a smooth cutoff at 330 eV in the searches and then at 540 eV. HSE06, DD-PBE0 and HISS are single points at those structures, at 510 eV. DD-PBE0 has 1/ε∞ = 0.255 of exact exchange, by the film's calculated ε∞, and HISS is a double range-separated hybrid. An even number of electrons was relaxed without spin, and then tested for a lower magnetic state in r²SCAN, but in the hybrids only at saddles with a narrow gap. \"HSE06, relaxed\" is no single point, but has each structure converged again in HSE06. At each charge DFT relaxed starting structures about the site, and for a full shell that stayed there a learned potential proposed more. The lowest form at the site was taken, which needn't be the lowest in the cell. Where hops were searched, it then settled, step by step, into any lower minimum that it reaches with its electrons kept, either over less than 0.2 eV or, if that minimum is no hop away, by a way no higher than its lowest hop. Values are for the settled form unless they say otherwise. Only forms with the H on metal were searched, and a hydroxyl beside trapped electrons may lie lower. Further electrons count as the defect's if a metal within 4.2 Å of the H has a good share of them, so their trap may be a new bond beside it. Some starts at −1 moved metals or an O by 1 to 3 Å to make room for one, and how fast such a form arises is unknown. The learned potential followed up only the first round of those starts, and only where that gave a new or lower form. A formation energy has the Fermi level at the conduction edge, counts O from ½O₂ and H from ½H₂ at rest, and has Kumagai and Oba's correction for a charge's images. A level (q/q′) is the Fermi level at which those charges tie. Levels are counted from the same method's conduction edge in the perfect cell, with its atoms at rest, so a negative one is in the gap and a positive one in the band. That edge is at Γ, from a 2×2×2 mesh. Electrons that spread over more than a quarter of the atoms are the band's, and give no value. Atoms' shares and charges, lengths and harmonic wavenumbers are r²SCAN's. A free energy adds the ideal gas and three modes for each atom that comes or goes, and no other change in the film's vibrations or edges. To see whether the glass itself had relaxed, each full shell's form was undone, with any missing O put back in the best of up to 25 holes. A form one hop away wasn't, and may include such a gain. It's the end of one of the lowest few hops, and others may end lower. In, Ga and Zn count as bonded to O within 2.65, 2.35 and 2.5 Å, and to H within 2.45, 2.2 and 2.25. A bond to O is broken or made if it passes that by 0.15 Å on both sides. Coordinates are in Å from the O, the vacant site, the H or the middle of two H.", "film's_making": "The film is modelled by 8 cubic, periodic and stoichiometric cells of 180 atoms, with no surface and no hydrogen of their own. A learned potential cooled each from a melt, at 10 K/ps from 1,900 to 700 K, at no pressure. r²SCAN relaxed the cells to zero pressure, though a cube keeps a shear stress of about 1 GPa, and aged them: it put a vacancy (neutral, and +2) or a proton at each O, or a hydride beside each metal atom, relaxed, undid that and relaxed again, and kept any form that was over 0.04 eV lower with no O–O or metal–metal bond. A wider search can still find lower ones. A sputtered or ALD film isn't made so, and its structure may differ.", "known_errors": "At 34 sites r²SCAN's search was repeated with twice the effort and another seed. Of their 60 forms, 49 kept their energy within 0.05 eV. Seven came out lower, by up to 0.4 eV (about 30% of r²SCAN's gap), and four higher, by up to 0.75. Forms in five compositions were relaxed again in cells eight times as large, in r²SCAN at the lower cutoff and with no new search. Some bare vacancies then gave their electrons to the band, and fell by 0.4 to 1.5 eV (30% of r²SCAN's gap or more), so the small cell can hold forms that a film wouldn't. They were all three neutral ones whose filled level lay within 0.3 eV of the conduction edge, three of 13 from there to 0.7, and seven of nine at +1 within 0.6, but none of 13 deeper forms. With electrons kept at the defect, 39 levels moved by 0.05 eV (root mean square; 4% of that gap), and 81 formation energies by 0.06, but 20 others, in which more than five atoms move over 0.5 Å, by 0.18 (15%). At the same structures, 16 r²SCAN levels differed in VASP by 0.04 eV, and 40 formation energies by 0.07 (root mean squares; 3 and 5% of the gap). From each method's conduction edge, 29 levels lay on average 0.57 eV higher in r²SCAN than in the RPA with G₀W₀'s edge, and 0.40 higher in HSE06 (19 and 14% of G₀W₀'s gap). DD-PBE0's and HISS's differed from the RPA's by 2 and 5% of it (root mean squares), though their gaps are 17% wider. Those tests were made before starts that rearrange the film were added at −1. With about twice the starts, that form's energy then stayed within 0.05 eV at 11 of 16 sites, fell at two, by up to 0.7 eV (about half of r²SCAN's gap), and rose at three, by up to 0.5. In cells eight times as large, 20 forms with two electrons trapped beside one H were relaxed again too. Five of the nine whose filled level lay over r²SCAN's conduction edge or within 0.3 eV of it gave them to the band, but none of 11 deeper ones. With their electrons kept, their levels moved by 0.05 eV (root mean square; 3% of r²SCAN's gap). ", "lab_check": "We found no measured thermodynamic level or formation energy of this defect in an amorphous film, so those and their trends with composition are unchecked. In crystalline ZnO, r²SCAN makes H on an O site a shallow donor, as is observed. Five of hydrogen's harmonic wavenumbers in crystalline ZnO and In₂O₃ were 5.3% from measured ones in r²SCAN (root mean square, with the stretches' anharmonicity taken out), which just misses our bar of 5%. This defect's two were 8% low and 5% high. HSE06's gap of amorphous InGaZnO₄ is 21% under measured ones, and DD-PBE0's and HISS's are 8 to 9% over.", "cell": {"atoms": "In54 Ga18 O108", "side_Å": 13.25, "film's_density_g/cm³": 6.51}, "site": "cell 8, site 91 (In3Ga), an O that was chosen at random, apart from its cell's others", "that_O_in_the_perfect_film": {"its_metals_(and_how_many_O_each_has)": "Ga at 1.93 Å (5 O), In at 2.14 Å (5 O), In at 2.16 Å (6 O), In at 2.27 Å (6 O)", "Bader_charge_e": -1.28, "electron's_potential_energy_over_the_mean_at_O_eV": -0.4, "atoms_within_3.5_Å_xyz": "O 0.00 0.00 0.00; Ga 0.76 -1.49 0.96; In 1.63 1.38 0.06; In -0.37 -0.70 -2.01; In -1.66 1.12 1.05; O 0.03 -2.59 -0.64; O 0.13 2.25 1.44; O 1.47 0.29 -2.36; O 0.74 -0.54 2.67; O -2.81 -0.51 0.07; O 2.57 -1.37 0.37; O -1.37 1.01 -2.92; O -2.09 -0.38 2.67"}, "cell's_gap_eV": {"r²SCAN": 1.32, "HSE06": 2.29, "DD-PBE0": 3.03, "HISS": 3.22, "HSE06, relaxed": 2.32}, "calculated_static_permittivity_in_the_correction": 15.0, "charges": [{"charge": "+1", "starting_structures": "27", "hydrogen_is": "H on metal", "hydrogen": [{"nearest_O_Å": 2.445, "its_metals": "Ga at 1.81 Å (4 O), In at 1.96 Å (5 O), In at 2.23 Å (5 O)", "Bader_charge_e": -0.5}], "from_the_chosen_site_Å": 0.33, "film's_change": {"furthest_move": "O by 0.35 Å"}, "atoms_within_3.5_Å_xyz": "H 0.00 0.00 0.00; Ga 0.53 -1.44 0.97; In 1.37 1.40 -0.03; In -0.74 -0.64 -2.00; O -0.29 -2.35 -0.62; O -0.21 2.13 1.27; O 1.11 0.38 -2.28; O 0.35 -0.43 2.59; O 2.32 -1.29 0.38; In -2.10 1.30 1.10; O -2.78 -0.48 0.05; O 2.57 1.22 1.89; O -1.68 1.09 -2.87", "H's_wavenumbers_cm⁻¹": [1251, 962, 873], "formation_energy_eV": {"r²SCAN": 3.21, "HSE06": 3.15, "DD-PBE0": 3.49, "HISS": 3.79, "HSE06, relaxed": 3.18}, "of_which_the_images'_correction_in_r²SCAN_eV": 0.09, "to_add_for_a_free_energy_eV": {"for its O, against 0.2 bar of O₂": {"100 °C": -0.4}, "for its H, against 0.05 bar of H₂": {"100 °C": 0.31, "250 °C": 0.43}, "note": "Those two gases can't be in equilibrium together. In H₂, water sets a far lower potential for O, which wasn't calculated."}}, {"charge": "0", "starting_structures": "2, of which 2 gave electrons to the conduction band", "no_form": "r²SCAN found none here, and the hybrids weren't tried."}, {"charge": "−1", "starting_structures": "99, of which 87 gave electrons to the conduction band and 5 trapped their charge elsewhere in the film", "hydrogen_is": "H on metal", "hydrogen": [{"nearest_O_Å": 2.533, "its_metals": "In at 1.85 Å (5 O), In at 2.00 Å (5 O)", "Bader_charge_e": -0.48}], "trapped_electrons": {"of_the_highest_filled_level": "Ga with 3 O has 25% (and gains 0.81 e), In with 5 O has 11% (and gains 0.33 e)", "closest_of_those_metals": "Ga–In at 2.71 Å, against 3.13 in the perfect film"}, "from_the_chosen_site_Å": 1.26, "film's_change": {"furthest_move": "O by 1.09 Å", "move_over_0.5_Å": "1 O", "bonds_broken": "2 Ga–O", "bonds_made": "1 In–O"}, "atoms_within_3.5_Å_xyz": "H 0.00 0.00 0.00; In 0.51 -1.04 -1.45; In -0.87 0.64 1.68; O -2.22 -0.86 0.86; O -0.42 0.59 -2.56; In 2.55 0.67 0.82; O 0.99 1.54 2.10; O 2.42 -0.19 -1.62; O -2.16 1.99 0.59; Ga 1.86 -1.87 1.44; O 0.96 -2.88 0.03; O -1.24 -2.14 -2.15; In -2.63 -2.14 -0.66", "H's_wavenumbers_cm⁻¹": [1481, 724, 612], "trapped_electrons'_Kohn–Sham_level_eV": {"r²SCAN": 0.05, "HSE06": -0.44, "DD-PBE0": -1.12, "HISS": -0.94, "HSE06, relaxed": -0.57}, "formation_energy_eV": {"r²SCAN": 6.14, "HSE06": 5.7, "DD-PBE0": 5.4, "HISS": 5.58, "HSE06, relaxed": 5.66}, "of_which_the_images'_correction_in_r²SCAN_eV": 0.08, "to_add_for_a_free_energy_eV": {"for its O, against 0.2 bar of O₂": {"100 °C": -0.4}, "for its H, against 0.05 bar of H₂": {"100 °C": 0.29}, "note": "Those two gases can't be in equilibrium together. In H₂, water sets a far lower potential for O, which wasn't calculated."}}], "level_(+1/−1)_from_the_conduction_edge_eV": {"r²SCAN": 1.47, "HSE06": 1.28, "DD-PBE0": 0.95, "HISS": 0.9, "HSE06, relaxed": 1.24}, "stable_charge_at_the_conduction_edge,_before_any_hop": {"r²SCAN": "+1", "HSE06": "+1", "DD-PBE0": "+1", "HISS": "+1", "HSE06, relaxed": "+1"}, "those_methods_agree_on_it": true, "notes": ["At charge −1, in r²SCAN, the highest filled level lies over the conduction edge or within 0.3 eV of it, so in a larger cell the band may take its electrons.", "At charge −1, a start whose charge was trapped further off, and so doesn't count as this defect's, lay 1.4 eV lower in the search."], "note_on_the_runs": "A run of rough relaxations has up to four, with the time of all and the steps of the longest.", "run_times": ["rough r²SCAN relaxations of a search, in our DFT code, 13 runs (180 atoms): 46 to 546 s each on 8 vCPUs (AMD EPYC, Intel Xeon).", "relaxations with a learned potential, and not DFT (180 atoms): 5 s on one shared H100.", "rough r²SCAN relaxations of a search, in our DFT code, 27 runs (180 atoms): 194 to 2,431 s each on 4 vCPUs (AMD EPYC, AMD EPYC 9755, Intel Xeon).", "r²SCAN relaxation and single point, in our DFT code, 3 runs (180 atoms): 222 to 1,014 s each on 8 vCPUs (AMD EPYC, AMD EPYC 9755, Intel Xeon).", "single points in HSE06, DD-PBE0, HISS, with the search for lower states, in our DFT code, 3 runs (180 atoms): 55 to 56 s each on one H100.", "HSE06 relaxation and single point, in our DFT code (180 atoms): 700 s on 16 vCPUs (AMD EPYC).", "r²SCAN force constants by finite differences, in our DFT code, 3 runs (180 atoms): 281 to 424 s each on 8 vCPUs (AMD EPYC 9755, Intel Xeon).", "HSE06 relaxation and single point, in our DFT code, 2 runs (180 atoms): 27 to 29 s each on one H100.", "the molecule O₂ in each method, in our DFT code (2 atoms): 43 s on one H200.", "the molecule H₂ in each method, in our DFT code (2 atoms): 44 s on one H200.", "single points in r²SCAN, HSE06, DD-PBE0, HISS, with the search for lower states, in our DFT code (180 atoms): 147 s on one H100.", "single points in HSE06, with the search for lower states, in our DFT code (180 atoms): 44 s on one H100."]}